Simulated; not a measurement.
{"formula": "YbB6", "space_group": "Pm-3m", "property": "the band gap in the modified Becke–Johnson potential, a semilocal stand-in for a hybrid", "method": {"name": "the mBJ potential, starting from the crystal as relaxed in r²SCAN", "program": "VASP 6.6.1", "run_in": "mBJ", "in_general": "Tran and Blaha's potential (2009) is made for gaps. It is self-consistent on the ground state's structure and magnetic order, without spin–orbit coupling. In our tests against measured gaps, it erred by 0.2 eV without bias for 29 common s–p semiconductors, where r²SCAN was 0.55 too low. mBJ averaged 0.7 too low for wide-gap insulators, 0.4 for empty d shells and 1.3 for copper(I). Open d shells can be far off. VASP gives the potential and its levels, and our own scripts find the band edges.", "caveats": ["In an insulator, potentials of this kind put the f levels of Yb too near the Fermi level. So a real gap that involves them usually comes out too small, and is often missing where the shell holds electrons.", "The authors of mBJ fitted its two parameters to the measured band gaps of 23 solids, and this crystal may have been among them."]}, "notes": ["In an insulator, potentials of this kind put the f levels of Yb too near the Fermi level. So a real gap that involves them usually comes out too small, and is often missing where the shell holds electrons."], "values": {"band_gap_in_mBJ_in_eV": 0, "excess_of_the_least_direct_gap_over_the_band_gap_in_mBJ_in_eV": null}, "structure": {"cell": {"a": 4.111}, "sites": [["Yb", "1a", 0, 0, 0], ["B", "6f", 0.2006, 0.5, 0.5]], "relaxed_in": "r²SCAN", "starting_structure": "a calculated one from the Materials Project"}, "notes_on_the_results": {"notes": ["Band gap in mBJ, by VASP, on the structure that r²SCAN gave: none, or under 0.05 eV, as the valence and conduction bands touch or nearly do. The valence bands' top is at a point near k = (0.34, 0.02, 0.01), and the conduction bands' bottom at a point near k = (0.5, 0.1, 0.02). The bands cross or nearly do, for instance at a point near k = (0.34, 0.02, 0.01). Here k is in the reciprocal axes of the conventional cell.", "The potential's strength c, which follows from the cell's mean of |∇ρ|/ρ, is 1.17. Becke and Johnson's own potential has c = 1.", "Band gap in r²SCAN itself, by our DFT code in the ground state: none, as the valence and conduction bands overlap, by at least 0.04 eV. The valence bands' top is at a point near k = (0.34, 0.05, 0.01), and the conduction bands' bottom at a point near k = (0.5, 0.11, 0.01). The bands cross or nearly do, for instance at a point near k = (0.34, 0.05, 0.01)."]}, "run_times": {"this_calculation": ["VASP, mBJ ground state and band-edge search (7 atoms, 500 k-points): 98 s on 16 vCPUs (AMD EPYC)."]}}